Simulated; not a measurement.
{"formula": "Tl3PaV2S6", "space_group": "C2/m", "property": "refractive index and optical absorption", "method": {"name": "r²SCAN by independent particles, moved to HSE06's gap, without excitons, local fields, phonons or spin–orbit coupling", "program": "dft", "known_error": "We have no test on magnets, and in our tests on 54 other crystals with direct gaps over 1.2 eV, it missed the refractive index measured below the gap by 3% on average."}, "notes": ["Spin–orbit coupling, which is left out, narrows the band gap by an estimated 0.10 eV, and may move the onsets by as much.", "HSE06 can open a false gap in a magnetic chalcogenide, pnictide or intermetallic compound of V, Cr, Fe, Co or Ni that is really a metal, or make a real gap far too wide: in one of our tests three times the measured one.", "The onsets share the error of HSE06's gap. In our tests on 44 magnetic insulators of 3d metals, HSE06 missed the measured gap, mostly an edge of absorption, by 0.7 eV on average, and was usually too wide.", "Coordinates of k are in the reciprocal axes of the conventional cell.", "The remaining notes are on the crystal's structure and ground state.", "Few compounds of Pa have been made, so a missing competing phase is likelier than usual.", "r²SCAN can choose the wrong magnetic order, or give one to a crystal that really has none."], "caution": "The crystal's structure or ground state is in some doubt; see the notes after the results.", "structure": {"cell": {"a": 6.449, "b": 11.17, "c": 7.926, "beta": 105.77}, "sites": [["Tl", "2a", 0, 0, 0], ["Tl", "4g", 0, 0.3361, 0], ["Pa", "2d", 0, 0.5, 0.5], ["V", "4h", 0, 0.1671, 0.5], ["S", "4i", 0.2155, 0, 0.6862], ["S", "8j", 0.2363, 0.3268, 0.6896]], "relaxed_in": "r²SCAN", "starting_structure": "a calculated one from the Alexandria database"}, "values": {"refractive_index_at_long_wavelengths": 3.03, "electronic_permittivity": 9.16, "refractive_index_at_589_nm": 3.34, "refractive_index_at_589_nm_by_polarisation": {"nearly perpendicular to the ab plane": 3.07, "at 6° from a": 3.43, "along b": 3.51}, "birefringence_at_long_wavelengths": 0.037, "birefringence_at_589_nm": 0.44, "abbe_number": null, "onset_of_direct_absorption_at_1_per_μm_eV": 1.29, "onset_above_band_gap_eV": 0.18, "onset_of_direct_absorption_at_10_per_μm_eV": 1.79, "direct_absorption_at_589_nm_per_μm": 15, "efficiency_of_an_ideal_solar_cell_0.5_μm_thick_by_direct_absorption_percent": 28.0}, "ground_state": {"method": "r²SCAN", "program": "dft", "energy_above_hull_meV_per_atom": 1, "magnetic_order": "antiferromagnetic"}, "notes_on_the_results": {"notes": ["Every transition is moved up by 0.70 eV, which makes the least direct gap 1.16 eV, as in HSE06. The band gap in HSE06 is 1.11 eV, and without phonons nothing is absorbed between the two.", "The transition across r²SCAN's least direct gap, at the zone-boundary point k = (0, 1, 0), is weak: its Kane energy 2|p|²/m is 0.03 eV, as a mean over polarisations. The first transition at that point whose mean Kane energy is 1 eV or more lies 2.85 eV higher.", "Some polarisation reaches 1 per μm at 1.22 eV, and at 1.33 eV all of them do, a spread of 0.11 eV. The first polarisation lies at 44° from c and the last at 29° from a, 88° apart.", "Up to 8 eV, the mean ε₂, smoothed by 0.1 eV, has peaks of 5.7 at 2.3 eV and 14 at 5.4 eV.", "Light of 589 nm lies above the direct gap, so the index there is the real part of a complex one, which we haven't tested and which can change fast with the wavelength. The mean index doesn't rise from 656 nm to 486, where it is 3.25 and 2.57, so it has no Abbe number.", "Sunlight (AM1.5G) offers 44.1 mA/cm² above the band gap of 1.11 eV, of which a film 500 nm thick on a mirror, with no reflection at its front, absorbs 37.4 by direct transitions. With only the radiative loss of a perfect absorber with that gap, a film's efficiency would be 28.0%. That is as uncertain as the absorption near the edge.", "The shift exceeds the gap that it corrects, so the strength of the absorption near the edge is uncertain. Where that absorption is strong, the index is uncertain too, even at long wavelengths. In a magnet one shift for all transitions is crude, and those within an ion's own shell, which colour many such crystals, are missing. If p, d or f levels of Tl and Pa form a band edge, spin–orbit coupling mixes them, which can brighten a weak or forbidden transition, though not one that parity forbids, and can shrink the spread between polarisations. r²SCAN misplaces the f levels of Pa, so the transitions from or to them are unreliable.", "The remaining notes are on the crystal's structure and ground state.", "Without a U, the gap in r²SCAN of a compound with moments on an open d shell can be several times too narrow."]}, "run_times": {"this_property": ["HSE06 single point with band energies (12 atoms, 30 k-points, bands at 6 k-points, spin-polarised): 8.7 min on 16 vCPUs (Intel Xeon).", "r²SCAN single point with independent-particle optics, 2 runs (12 atoms, 180 k-points, spin-polarised): 56 s (1 k-point for the optics, 38 empty bands) and 15 min (74 empty bands, k·p interpolation between the k-points) on 16 vCPUs (Intel Xeon).", "Together these used 6.6 vCPU-hours."]}}